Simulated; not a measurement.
{"formula": "Mg5Rh6Al", "space_group": "Immm", "property": "Bader charges", "method": {"name": "r²SCAN, with Bader's analysis of the density", "program": "our DFT code", "known_error": "In our tests on over 100 crystals, our DFT code's and VASP's mean charges of an element differed by 0.01 e in the median, and by about 0.3 e at most, in perchlorates, where our DFT code's match a calculation with all the electrons."}, "notes": ["Sites are numbered by element in the order of the structure's list, and are given only where an element's atoms differ by 0.05 e or more.", "A Bader charge is not an oxidation state: in a salt it's usually smaller, and in an alloy it also counts how the atoms share the space.", "Our own script averages the atoms' charges, and gives any maximum of the density on a bond between two like atoms of a non-metal or metalloid to those atoms.", "Electrons between the atoms, as in an electride, count as an atom's unless the density has a maximum there."], "values": {"mean_charges_e": {"Mg": 1.59, "Rh": -1.64, "Al": 1.88}, "charges_of_unlike_sites_e": {"Rh1": -1.57, "Rh2": -1.67}, "mean_basin_volumes_Å3": {"Mg": 5.1, "Rh": 23.6, "Al": 6.1}}, "structure": {"cell": {"a": 4.333, "b": 6.154, "c": 12.998}, "sites": [["Mg", "2a", 0, 0, 0], ["Mg", "4i", 0, 0, 0.3293], ["Mg", "4j", 0.5, 0, 0.1653], ["Rh", "4h", 0, 0.2372, 0.5], ["Rh", "8l", 0, 0.2566, 0.1623], ["Al", "2d", 0.5, 0, 0.5]], "relaxed_in": "r²SCAN", "starting_structure": "a calculated one from the Alexandria database"}, "ground_state": {"method": "r²SCAN", "program": "our DFT code", "energy_above_hull_meV_per_atom": 0, "magnetic_order": "none"}, "run_times": {"this_property": ["Our DFT code, r²SCAN single point with Bader charges (12 atoms, 540 k-points): 12 s on 16 vCPUs (AMD EPYC)."]}}